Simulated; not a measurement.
{"formula": "Sc3O2N", "space_group": "Immm", "property": "Bader charges", "method": {"name": "r²SCAN, with Bader's analysis of the density", "program": "our DFT code", "known_error": "In our tests on over 100 crystals, our DFT code's and VASP's mean charges of an element differed by 0.01 e in the median, and by about 0.3 e at most, in perchlorates, where our DFT code's match a calculation with all the electrons."}, "notes": ["A Bader charge is not an oxidation state: in a salt it's usually smaller, and in an alloy it also counts how the atoms share the space.", "Our own script averages the atoms' charges, and gives any maximum of the density on a bond between two like atoms of a non-metal or metalloid to those atoms.", "Electrons between the atoms, as in an electride, count as an atom's unless the density has a maximum there."], "values": {"mean_charges_e": {"Sc": 1.72, "O": -1.55, "N": -2.04}, "mean_basin_volumes_Å3": {"Sc": 9.3, "O": 12.5, "N": 13.9}}, "structure": {"cell": {"a": 3.151, "b": 4.453, "c": 9.493}, "sites": [["Sc", "2a", 0, 0, 0], ["Sc", "4i", 0, 0, 0.3407], ["O", "4j", 0.5, 0, 0.1677], ["N", "2d", 0.5, 0, 0.5]], "relaxed_in": "r²SCAN", "starting_structure": "a calculated one from the Alexandria database"}, "ground_state": {"method": "r²SCAN", "program": "our DFT code", "energy_above_hull_meV_per_atom": 17, "magnetic_order": "none"}, "run_times": {"this_property": ["Our DFT code, r²SCAN single point with Bader charges (6 atoms, 1,296 k-points): 14 s on 4 vCPUs (AMD EPYC)."]}}